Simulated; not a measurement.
{"formula": "CsLiSO3·2H2O", "space_group": "Cm", "property": "band gap under pressure", "method": {"name": "r²SCAN, from cells of slightly less and more volume with the shape and atoms relaxed, at 0 K", "program": "dft", "known_error": "In our tests of r²SCAN on nine mostly stiff crystals without moments, the gap's dE/d ln V was on average 1.0 eV from the measured one and its dE/dP 7 meV per GPa, though a soft crystal's error per GPa can be many times that."}, "notes": ["The remaining notes are on the crystal's structure and ground state.", "The gap in r²SCAN is typically 20 to 30% too narrow, by our tests."], "values": {"gap_slope_with_pressure_meV_per_GPa": 166, "gap_slope_with_log_volume_eV": -4.29, "least_direct_gap_slope_with_log_volume_eV": -2.15, "hydrostatic_bulk_modulus_GPa": 25.9}, "structure": {"cell": {"a": 11.914, "b": 5.655, "c": 4.766, "beta": 108.67}, "sites": [["Cs", "2a", 0, 0, 0], ["Li", "2a", 0.3216, 0, 0.3788], ["H", "2a", 0.5413, 0, 0.4515], ["H", "2a", 0.5417, 0, 0.7859], ["H", "4b", 0.2363, 0.1347, 0.7816], ["S", "2a", 0.7405, 0, 0.2804], ["O", "2a", 0.2247, 0, 0.6454], ["O", "2a", 0.4903, 0, 0.5781], ["O", "2a", 0.6044, 0, 0.1691], ["O", "4b", 0.2763, 0.2841, 0.1341]], "relaxed_in": "r²SCAN", "starting_structure": "a measured one from the Crystallography Open Database"}, "ground_state": {"method": "r²SCAN", "program": "dft", "energy_above_hull_meV_per_atom": 45, "band_gap_eV": 5.01, "magnetic_order": "none"}, "notes_on_the_results": {"notes": ["With 2% less and more volume (steps of 0.02 in ln V), and the shape and atoms relaxed, the pressure changes by +0.55 and −0.49 GPa, which is a bulk modulus of 25.9 GPa. Each 1% of volume changes a by 0.39%, b by 0.20% and c by 0.40%, and the angles too.", "The r²SCAN gap changes by +83 meV when squeezed and by −89 meV when stretched, so dE/d ln V is −4.29 eV and dE/dP is 165.7 meV per GPa.", "The least direct gap changes by +41 meV when squeezed and by −45 meV when stretched, so its dE/d ln V is −2.15 eV and its dE/dP is 83.1 meV per GPa."]}, "run_times": {"this_property": ["r²SCAN relaxation in a fixed cell, 9 runs (12 atoms, 256 k-points): from 10 s (2 steps) to 26 s (8 steps) on 16 vCPUs (AMD EPYC), summing to 2.9 min.", "r²SCAN single point with band energies, 3 runs (12 atoms, 60 k-points, bands at 65 k-points): 16 s each on 4 vCPUs (AMD EPYC), summing to 48 s.", "Together these used 49 vCPU-minutes."]}}